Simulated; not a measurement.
{"formula": "CdGeAs2", "space_group": "I-42d", "property": "the elastic constants, and the bulk, shear and Young's moduli", "method": {"name": "small strains, starting from the crystal as relaxed in AM05", "program": "VASP 6.6.1", "run_in": "AM05", "as_run": ["VASP strained the relaxed crystal, in AM05."], "in_general": "The cell is strained slightly along each independent direction, its atoms are relaxed, and the elastic constants are read from the stresses, in the ground state's own method and magnetic order. The moduli are Hill's means for a dense polycrystal at 0 K. They say how a perfect crystal gives at first, and nothing of when it yields or breaks. Our DFT code, VASP or ABINIT gives the forces and stresses, and our own scripts fit the constants to them. Outside our DFT code they also relax the atoms, and they correct VASP's stress for its cutoff."}, "notes": ["VASP strained the relaxed crystal, in AM05."], "structure": {"cell": {"a": 5.959, "c": 11.322}, "sites": [["Cd", "4a", 0, 0, 0], ["Ge", "4b", 0, 0, 0.5], ["As", "8d", 0.2757, 0.25, 0.125]], "relaxed_in": "AM05", "starting_structure": "a calculated one from the Materials Project"}, "values": {"bulk_modulus_in_GPa": 58, "shear_modulus_in_GPa": 30, "Young's_modulus_in_GPa": 76}, "notes_on_the_results": {"notes": ["Elastic constants in GPa (atoms relaxed under strains of about 1%, x along a and y in the plane of a and b): C₁₁ = 87.2, C₁₂ = 44.0, C₁₃ = 45.3, C₃₃ = 78.0, C₄₄ = 39.7, C₆₆ = 38.4.", "A polycrystal, by Hill's mean: bulk modulus 57.9 GPa, shear modulus 29.6 GPa, Young's modulus 75.9 GPa, Poisson's ratio 0.28."]}, "run_times": {"this_calculation": ["The learned potential PET-OMat, finite-difference Hessian to precondition DFT's relaxation, 4 runs (8 atoms): 11 to 13 s each on 4 vCPUs (AMD EPYC), summing to 49 s.", "VASP, AM05 relaxation in a fixed cell for the elastic constants, 4 runs (8 atoms, 12×12×12 k-mesh): from 12 min to 87 min (both of those: 3 steps) on 16 vCPUs, summing to 3.1 h.", "Together these used 50 vCPU-hours."]}}